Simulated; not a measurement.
{"formula": "U2H2Br3Cl", "space_group": "P3m1", "property": "band gap", "method": {"name": "HSE06, without phonons or spin–orbit coupling", "program": "dft", "known_error": "We have no test on such magnets, and in our tests on four magnetic dioxides of actinides HSE06 missed the measured gap by 0.3 eV on average."}, "notes": ["Whether the gap is direct is judged in the zone of the magnetic cell, which is 4 times as large as the crystal's primitive cell and folds its bands.", "Spin–orbit coupling, which is left out, splits a partly filled f shell, and may change this gap markedly.", "The remaining notes are on the crystal's structure and ground state.", "A partly filled 5f shell has several states in r²SCAN, and a calculation can end in one that is up to 0.1 eV per atom above the lowest, with another gap and another ranking of the magnetic orders.", "The ground state's moments on uranium are the spins alone, without the orbital moments that spin–orbit coupling brings. The real moments on uranium, and their order, may be quite different, or they may vanish.", "r²SCAN puts the filled 5f levels of uranium too high and the empty ones too low, so the real gap may be much wider than r²SCAN's, as it was by 1.5 to 2 eV in our tests of three dioxides.", "r²SCAN+rVV10 can choose the wrong magnetic order, or give one to a crystal that really has none."], "caution": "The crystal's structure or ground state is in some doubt; see the notes after the results.", "values": {"band_gap_eV": 2.31, "gap_type": "direct", "least_direct_gap_eV": 2.31, "band_gap_with_spin_orbit_eV": null}, "structure": {"cell": {"a": 3.958, "c": 13.748}, "sites": [["U", "1a", 0, 0, 0], ["U", "1a", 0, 0, 0.4882], ["H", "1b", "1/3", "2/3", 0.4897], ["H", "1c", "2/3", "1/3", 1.0001], ["Br", "1b", "1/3", "2/3", 0.1432], ["Br", "1b", "1/3", "2/3", 0.8569], ["Br", "1c", "2/3", "1/3", 0.6317], ["Cl", "1c", "2/3", "1/3", 0.3599]], "relaxed_in": "r²SCAN+rVV10", "starting_structure": "a calculated one from the Open Quantum Materials Database"}, "ground_state": {"method": "r²SCAN+rVV10", "program": "dft", "energy_above_hull_meV_per_atom": 4, "band_gap_eV": 1.09, "band_gap_with_spin_orbit_eV": 0.95, "magnetic_order": "ferrimagnetic", "kind_of_order_is_decided_in_this_method": false}, "notes_on_the_results": {"notes": ["Both edges belong to the spin of the positive moments.", "HSE06 with spin–orbit coupling isn't set up here for magnets. The change that the coupling makes in r²SCAN+rVV10 would leave a gap of 2.18 eV, but what it does to this partly filled shell there needn't hold in HSE06.", "The remaining notes are on the crystal's structure and ground state.", "The magnetic order is undecided, since the order that was lowest in rougher runs has no final run on this structure. Its opposed U moments are equal, as in an antiferromagnet, and it counts as ferrimagnetic only because the cell that was calculated lacks the symmetry that relates their sites in the structure that is given.", "The pattern of the opposed spins is in doubt, since the order that was lowest in rougher runs seems to lack a change of structure by which the ground state gained. In rougher runs, whose k-points may differ, another magnetic order lies only 0.7 meV per U below the one that is given, and has a gap in r²SCAN+rVV10 that is about 0.4 eV narrower.", "In its magnetic order, a distortion shifts atoms by up to 0.03 Å, which is averaged out in the structure that is given."]}, "run_times": {"this_property": ["HSE06 single point with band energies, with its SCF unconverged, 2 runs (32 atoms, 15 k-points, bands at 6 k-points, spin-polarised): 2.7 to 4.2 min each on 32 vCPUs (Intel Xeon).", "PBEsol+U single point, with its SCF unconverged (32 atoms, 9 k-points, spin-polarised): 25 min on 4 vCPUs (Intel Xeon).", "PBEsol+U single point (32 atoms, 9 k-points, spin-polarised): 12 min on 16 vCPUs (Intel Xeon).", "PBEsol+U single point (32 atoms, 9 k-points, spin-polarised): 1.9 min on 4 vCPUs (Intel Xeon).", "PBEsol+U search for the lowest filling of the orbitals (32 atoms, 9 k-points, spin-polarised, light settings): 11 min on 16 vCPUs (Intel Xeon).", "HSE06 single point with band energies (32 atoms, 15 k-points, bands at 6 k-points, spin-polarised): 3.6 h on 32 vCPUs (Intel Xeon).", "Together these used 128 vCPU-hours."]}}